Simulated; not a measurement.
{"formula": "Zn3InGaO6", "space_group": "Cm", "property": "effective masses", "method": {"name": "r²SCAN without spin–orbit coupling or phonons, as the bare bands' conductivity masses, averaged over each edge's carriers at 300 K", "program": "The DFT code and BoltzTraP2 26.3.1"}, "notes": ["A carrier's mass is the harmonic mean over directions.", "The distance to the next band is the least at one k-point, among the states within 0.1 eV of the edge.", "Values are capped at 50 mₑ. A heavier mass is only rough, and the interpolation's noise can make it far too light.", "Coordinates of k are in the reciprocal axes of the conventional cell.", "The remaining notes are on the crystal's structure and ground state.", "The gap of an oxide of Zn, Cd, In or tetravalent Sn in r²SCAN is often half the real one."], "caution": "Some of these results are doubtful; see the notes after them.", "values": {"electron_mass_mₑ": 0.23, "electron_masses_by_direction_mₑ": {"at 2° from the normal to the ab plane": 0.24, "across that direction": 0.23}, "electron_density_of_states_mass_mₑ": 0.23, "effective_density_of_conduction_states_at_300_K_per_cm3": 2.7e+18, "conduction_bottom_at": "Γ", "distance_to_the_next_conduction_band_eV": 1.43, "hole_mass_mₑ": 8.7, "hole_masses_by_direction_mₑ": {"along b": 5.7, "along a": 6.1, "normal to the ab plane": "over 50"}, "hole_density_of_states_mass_mₑ": 9.4, "effective_density_of_valence_states_at_300_K_per_cm3": 7.3e+20, "valence_top_at": "near k = (0.93, 0.12, 0.11)", "distance_to_the_next_valence_band_eV": 0.01}, "measured": ["Measured on Zn3InGaO6 (R-3m): electron mass 0.2 m_e (Seebeck coefficient against carrier density)."], "structure": {"cell": {"a": 27.829, "b": 3.276, "c": 11.397, "beta": 94.04}, "sites": [["Zn", "2a", 0, 0, 0], ["Zn", "2a", 0, 0, 0.4922], ["Zn", "2a", 0.0903, 0, 0.3397], ["Zn", "2a", 0.1863, 0, 0.0253], ["Zn", "2a", 0.1886, 0, 0.5268], ["Zn", "2a", 0.278, 0, 0.3732], ["Zn", "2a", 0.2821, 0, 0.876], ["Zn", "2a", 0.4981, 0, 0.2429], ["Zn", "2a", 0.4999, 0, 0.7431], ["Zn", "2a", 0.5948, 0, 0.0961], ["Zn", "2a", 0.7778, 0, 0.1225], ["Zn", "2a", 0.7828, 0, 0.6214], ["In", "2a", 0.3889, 0, 0.0594], ["In", "2a", 0.3903, 0, 0.5582], ["In", "2a", 0.8884, 0, 0.3086], ["In", "2a", 0.8918, 0, 0.8096], ["Ga", "2a", 0.0911, 0, 0.8452], ["Ga", "2a", 0.5942, 0, 0.5933], ["Ga", "2a", 0.6843, 0, 0.2747], ["Ga", "2a", 0.6901, 0, 0.7721], ["O", "2a", 0.0188, 0, 0.33], ["O", "2a", 0.0225, 0, 0.8318], ["O", "2a", 0.1011, 0, 0.518], ["O", "2a", 0.1054, 0, 0.0022], ["O", "2a", 0.1743, 0, 0.8415], ["O", "2a", 0.1824, 0, 0.3565], ["O", "2a", 0.2593, 0, 0.0319], ["O", "2a", 0.2604, 0, 0.5415], ["O", "2a", 0.3497, 0, 0.3873], ["O", "2a", 0.3517, 0, 0.8828], ["O", "2a", 0.4273, 0, 0.2324], ["O", "2a", 0.4305, 0, 0.7316], ["O", "2a", 0.5213, 0, 0.0829], ["O", "2a", 0.5242, 0, 0.5825], ["O", "2a", 0.5997, 0, 0.7631], ["O", "2a", 0.6104, 0, 0.2673], ["O", "2a", 0.6706, 0, 0.6137], ["O", "2a", 0.6782, 0, 0.1121], ["O", "2a", 0.7565, 0, 0.286], ["O", "2a", 0.7576, 0, 0.7851], ["O", "2a", 0.8495, 0, 0.1346], ["O", "2a", 0.8525, 0, 0.6379], ["O", "2a", 0.9291, 0, 0.9828], ["O", "2a", 0.9295, 0, 0.4825]], "relaxed_in": "r²SCAN", "starting_structure": "a calculated one from the Open Quantum Materials Database"}, "ground_state": {"method": "r²SCAN", "program": "dft", "energy_above_hull_meV_per_atom": 16, "magnetic_order": "none"}, "notes_on_the_results": {"notes": ["Holes, whose edge lies at a point near k = (0.93, 0.12, 0.11): 5.65 mₑ along b, 6.14 along a and 190 normal to the ab plane, with a harmonic mean of 8.69. Their density-of-states mass, with all bands and valleys, is 9.45 mₑ. At the edge's own wavevector, the next band lies 0.21 eV lower. Among the states within 0.1 eV of the edge, that vertical distance falls to about 0.01 eV.", "The gap of these bands, 1.51 eV, is well under HSE06's with spin–orbit coupling, 2.70, so a light band's mass is probably too light."], "on_the_method": {"known_error": "We have no test on bands as narrow as its holes', whose masses depend strongly on the functional, and whose real carriers often hop as small polarons."}}, "run_times": {"this_property": ["r²SCAN single point with band energies, 7 runs (44 atoms, 40 k-points): from 17 s (bands at 1 k-point) to 3.4 min (bands at 320 k-points) on 16 vCPUs (AMD EPYC), summing to 10 min.", "BoltzTraP2, band interpolation and Boltzmann transport (44 atoms, 9 bands, 313 irreducible k-points): 15 s on 4 vCPUs (AMD EPYC).", "Together these used 2.7 vCPU-hours."]}}